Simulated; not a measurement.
{"formula": "KGeH2F8", "space_group": "P-1", "property": "band gap", "method": {"name": "HSE06, without phonons or spin–orbit coupling", "program": "dft", "known_error": "We have no test on such magnets, and in our tests on 44 magnetic insulators of 3d metals HSE06 missed the measured gap by 0.7 eV on average."}, "notes": ["The least direct gap is taken within one spin.", "HSE06's band edges were sought on its k-mesh, at points where the ground state's bands lie at or near their edges, and where its own levels pointed to a narrower gap. So a place that symmetry doesn't fix is usually taken from those bands, and is only rough.", "Coordinates of k are in the reciprocal axes of the conventional cell.", "The remaining notes are on the crystal's structure and ground state.", "r²SCAN can choose the wrong magnetic order, or give one to a crystal that really has none."], "caution": "The crystal's structure or ground state is in some doubt; see the notes after the results.", "structure": {"cell": {"a": 5.101, "b": 4.752, "c": 6.83, "alpha": 83.76, "beta": 90.35, "gamma": 76.43}, "sites": [["K", "1a", 0, 0, 0], ["Ge", "1g", 0, 0.5, 0.5], ["H", "2i", 0.4518, 0.1931, 0.2887], ["F", "2i", 0.048, 0.5217, 0.7535], ["F", "2i", 0.1091, 0.8523, 0.4264], ["F", "2i", 0.3402, 0.3081, 0.4866], ["F", "2i", 0.5009, 0.1304, 0.1638]], "relaxed_in": "r²SCAN", "starting_structure": "a calculated one from the Alexandria database"}, "values": {"band_gap_eV": 2.75, "gap_type": "indirect, but nearly direct", "valence_top_at": "near k = (−0.23, 0.15, 0.3)", "conduction_bottom_at": "zone-boundary point k = (0.5, 0, −0.5)", "least_direct_gap_eV": 2.76, "least_direct_gap_at": "near k = (−0.31, 0.08, 0.34)", "sizes_of_the_largest_moments_within_atomic_spheres_μB": {"F": 0.47}}, "ground_state": {"method": "r²SCAN", "program": "dft", "energy_above_hull_meV_per_atom": 64, "band_gap_eV": 1.0, "magnetic_order": "ferromagnetic", "kind_of_order_is_decided_in_this_method": false}, "notes_on_the_results": {"notes": ["Both edges belong to the minority spin.", "The remaining notes are on the crystal's structure and ground state.", "The crystal's relaxation moved far from the starting structure.", "The magnetic order is undecided, since the lowest states are too close to rank with confidence."]}, "run_times": {"this_property": ["HSE06 single point with band energies (12 atoms, 48 k-points, bands at 6 k-points, spin-polarised): 37 s on 16 vCPUs (Intel Xeon)."]}}